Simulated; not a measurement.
{"formula": "Ba2Pt5B4", "space_group": "C2/m", "property": "orbital make-up of the electronic states", "method": {"name": "r²SCAN, with Löwdin's projections of the states", "program": "our DFT code", "known_error": "In our tests on 61 crystals, our DFT code and VASP agreed within 0.05 eV on a centre and 1 point on a share nine times in ten, but another choice of orbitals often changes a share by 10 to 60% of itself, and typically moves a centre by 0.1 eV, or by 0.3 for an early metal's d and 0.7 for a metal's p."}, "notes": ["Our DFT code projects the states on free atoms' orbitals, made orthogonal by Löwdin's method, and our own script averages over energy, so counts and shares are approximate.", "A shell's centre is the mean energy of the middle 80% of its filled states, over all its element's atoms, and its marks are the means around their 10% and 90% points. Its count includes its share of the bonds, so a formally empty shell has one too.", "Energies are from the Fermi level, and states are counted down to −12 eV, or −17 for Ba 5p and B 2p. A shell may have gaps between its marks, so its centre is a mean and needn't be a level. Weight in a distant band can pull a mark far out, and the centre too.", "Densities of states are of both spins, and are converged to about 5%, except beside narrow peaks and in dips. Those at the Fermi level are averaged over about 0.1 eV, so beside a steep edge they take in its tail.", "The rest of the states lies in shells that aren't named, such as most elements' outer s, or in no orbital, as between the atoms. Most metals' empty p shells aren't projected on, so their neighbours' counts and shares take in part of that weight.", "The empty d shell of Ba is projected on for the shares, and not for the counts.", "The d shell of Ba is wide enough to take in part of the neighbours' states, so its weight at the Fermi level can be too high.", "These states are calculated without spin–orbit coupling, which would split Ba 5p and Pt 5d."], "structure": {"cell": {"a": 10.294, "b": 5.562, "c": 7.495, "beta": 123.87}, "sites": [["Ba", "4i", 0.2828, 0, 0.878], ["Pt", "2a", 0, 0, 0], ["Pt", "8j", 0.0769, 0.243, 0.376], ["B", "4i", 0.22, 0, 0.3262], ["B", "4i", 0.4032, 0, 0.3833]], "relaxed_in": "r²SCAN", "starting_structure": "a calculated one from the Alexandria database"}, "values": {"filled_shells": {"Ba 5p": {"electrons_per_atom": 6.0, "centre_eV": -13.38, "lower_mark_eV": -14.0, "upper_mark_eV": -11.6}, "Pt 5d": {"electrons_per_atom": 8.9, "centre_eV": -3.57, "lower_mark_eV": -6.0, "upper_mark_eV": -1.6}, "B 2p": {"electrons_per_atom": 2.7, "centre_eV": -4.74, "lower_mark_eV": -9.5, "upper_mark_eV": -1.0}}, "states_at_the_fermi_level_per_eV_per_atom": 0.2, "mean_states_per_eV_per_atom_in_ranges_from_the_fermi_level": {"−1.5 to 0 eV": 0.34, "−0.3 to 0 eV": 0.2, "0 to 0.3 eV": 0.24, "0 to 1.5 eV": 0.29}, "shares_at_the_fermi_level_percent": {"Pt 5d": 38, "B 2p": 31, "Ba 5d": 16, "the rest": 14}, "states_at_the_fermi_level_per_eV_per_atom_of_its_element": {"Ba 5d": 0.18, "Pt 5d": 0.17, "B 2p": 0.18}}, "ground_state": {"method": "r²SCAN", "program": "our DFT code", "energy_above_hull_meV_per_atom": 45, "magnetic_order": "none"}, "notes_on_the_results": {"notes": ["Within 1.5 eV of the Fermi level the density of states, per eV and atom and averaged over about 0.1 eV, is highest (0.63) at the lower end of that range. Within 1.5 eV of the Fermi level it is lowest (0.18) at −0.10 eV."]}, "run_times": {"this_property": ["Our DFT code, r²SCAN single point with density of states, 2 runs (11 atoms, 8×8×8 k-mesh, 14×14×14 k-mesh for the density of states): 56 to 68 s each on 16 vCPUs (AMD EPYC).", "Of these, the runs added for the analysis of the shells (methods run: r²SCAN) used 18 vCPU-minutes.", "Of these, the runs added for the analysis of the Fermi level (methods run: r²SCAN) used 15 vCPU-minutes.", "A calculation may also rest on runs that weren't added for it."]}}